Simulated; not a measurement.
{"formula": "Sr2Zn2O2TeSe", "space_group": "P3m1", "property": "refractive index and optical absorption", "method": {"name": "r²SCAN with spin–orbit coupling, by independent particles, with the shift that would give HSE06's gap without the coupling, and without excitons, local fields or phonons", "program": "dft", "known_error": "In our tests it missed 15 measured gaps of compounds of Tl, Pb or Bi by 0.4 eV on average, mostly too low, and eight refractive indices were 4% too high."}, "notes": ["Each transition is smeared by 0.1 eV, which limits how well an onset is placed.", "The onsets share the error of HSE06's gap. In our tests on 150 semiconductors to which it gave 1 to 4 eV, HSE06 missed the measured gap by 0.3 eV on average, and was up to about 1 eV too narrow in ionic ones.", "The remaining notes are on the crystal's structure and ground state.", "The gap of an oxide of Zn, Cd, In or tetravalent Sn in r²SCAN is often half the real one.", "With spin–orbit coupling a gap in r²SCAN is usually too narrow, so it needn't be nearer the real one than the gap without."], "caution": "Some of these results are doubtful; see the notes after them.", "structure": {"cell": {"a": 4.108, "c": 12.067}, "sites": [["Sr", "1a", 0, 0, 0], ["Sr", "1b", "1/3", "2/3", 0.4803], ["Zn", "1c", "2/3", "1/3", 0.2718], ["Zn", "1c", "2/3", "1/3", 0.7916], ["O", "1c", "2/3", "1/3", 0.4283], ["O", "1c", "2/3", "1/3", 0.9483], ["Te", "1a", 0, 0, 0.6977], ["Se", "1b", "1/3", "2/3", 0.198]], "relaxed_in": "r²SCAN", "starting_structure": "a calculated one from the Open Quantum Materials Database"}, "values": {"refractive_index_at_long_wavelengths": 2.26, "electronic_permittivity": 5.11, "refractive_index_at_589_nm": 2.39, "refractive_index_at_589_nm_by_polarisation": {"across c": 2.46, "along c": 2.23}, "birefringence_at_long_wavelengths": 0.181, "birefringence_at_589_nm": 0.237, "abbe_number": null, "onset_of_direct_absorption_at_1_per_μm_eV": 3.1, "onset_above_band_gap_eV": 1.43, "onset_of_direct_absorption_at_10_per_μm_eV": 3.83, "direct_absorption_at_589_nm_per_μm": 0.085, "efficiency_of_an_ideal_solar_cell_0.5_μm_thick_by_direct_absorption_percent": 4.8}, "ground_state": {"method": "r²SCAN", "program": "dft", "energy_above_hull_meV_per_atom": 13, "magnetic_order": "none"}, "notes_on_the_results": {"notes": ["Every transition is moved up by 0.44 eV, which without the coupling would make the least direct gap 1.94 eV, as in HSE06. The coupling narrows r²SCAN's least direct gap by 0.27 eV, to 1.23 eV, which the shift makes 1.67 eV. It narrows r²SCAN's band gap by 0.27 eV, and the same change turns the 1.94 eV in HSE06 into 1.67 eV.", "Direct absorption that is under 1 per μm, but can still matter in a thick piece, begins at the least direct gap of 1.67 eV.", "The polarisations' onsets lie close together: their spread, from where one reaches 1 per μm to where all do, is 0.07 eV.", "Up to 9 eV, the mean ε₂, smoothed, has peaks of 7.4 at 5.1 eV and 9.3 at 7.0 eV.", "Light of 589 nm lies above the direct gap, so the index there is the real part of a complex one, which we haven't tested and which can change fast with the wavelength. The mean index rises by 0.1032 from 656 to 486 nm, for an Abbe number of 13.5, which doesn't count, since the crystal absorbs at or near those wavelengths.", "Sunlight (AM1.5G) offers 23.5 mA/cm² above the band gap of 1.67 eV, of which a film 500 nm thick on a mirror, with no reflection at its front, absorbs 3.9. With only the radiative loss of a perfect absorber with that gap, a film's efficiency would be 4.8%.", "Without the coupling, by the same functional and shift, absorption would reach 1 per μm at 3.19 eV, which is 1.25 eV above its band gap of 1.94 eV; at 589 nm the absorption would be 0.16 per μm and the index 2.38; a film's efficiency would be 4.4%."]}, "run_times": {"this_property": ["r²SCAN single point (8 atoms, 72 k-points): 10 s on 4 vCPUs (AMD EPYC).", "HSE06 single point with band energies (8 atoms, 144 k-points, bands at 1 k-point): 50 s on 16 vCPUs (AMD EPYC).", "r²SCAN+SOC single point with band energies (8 atoms, 72 k-points, with a search for the band edges over many further k-points): 12 s on 16 vCPUs (AMD EPYC).", "r²SCAN+SOC single point with independent-particle optics (8 atoms, 144 k-points, 9,216-point k-mesh for the optics, 88 empty bands): 29 min on 32 vCPUs (AMD EPYC).", "r²SCAN single point with independent-particle optics (8 atoms, 144 k-points, 9,216-point k-mesh for the optics, 44 empty bands): 4.6 min on 16 vCPUs (AMD EPYC).", "r²SCAN single point with independent-particle optics (8 atoms, 144 k-points, 44 empty bands): 3.5 min on 4 vCPUs (AMD EPYC).", "Together these used 17 vCPU-hours."]}}